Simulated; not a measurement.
{"formula": "CrNiAs", "space_group": "Pnma", "property": "plasma frequency and Fermi velocity", "method": {"name": "r²SCAN", "program": "The DFT code and BoltzTraP2 26.3.1", "known_error": "In our tests on 28 metals, its plasma frequencies missed the measured ones by 13% in the median and were mostly too high, most of all in the magnets Fe and FeSn, at 1.7 and 2.6 times the measured."}, "notes": ["BoltzTraP2 interpolated the bands from 1456 irreducible k-points. The sums over the Fermi surface are at 300 K, without spin–orbit coupling. The plasma frequency is Drude's, unscreened. All electrons are taken to have one mean free path λ, which isn't calculated. Correlations that make electrons heavier are left out.", "These are the figures of the magnetic order that is given, and can change much with that order.", "The remaining notes are on the crystal's structure and ground state.", "r²SCAN can give a metal moments that are too large, or that the real one lacks, and can choose the wrong order.", "r²SCAN's large moments on Cr made several metals' volumes over 5% too large in our tests."], "structure": {"cell": {"a": 6.221, "b": 3.663, "c": 7.056}, "sites": [["Cr", "4c", 0.0341, 0.25, 0.1744], ["Ni", "4c", 0.1355, 0.25, 0.5618], ["As", "4c", 0.2558, 0.25, 0.8731]], "relaxed_in": "r²SCAN", "starting_structure": "a calculated one from the Open Quantum Materials Database"}, "values": {"plasma_frequency_eV": 2.06, "rms_fermi_velocity_1e5_m_per_s": 3.37, "resistivity_times_mean_free_path_1e-16_ohm_m2": 41.5, "lowest_plasma_frequency_eV": 1.85, "highest_plasma_frequency_eV": 2.27, "resistivity_times_mean_free_path_along_best_axis_1e-16_ohm_m2": 34.4, "resistivity_times_mean_free_path_along_worst_axis_1e-16_ohm_m2": 49.1, "spin_polarisation_of_current_percent": 49}, "ground_state": {"method": "r²SCAN", "program": "dft", "energy_above_hull_meV_per_atom": 0, "magnetic_order": "ferromagnetic"}, "notes_on_the_results": {"notes": ["The plasma frequency is 2.27 eV along b, 2.03 along c and 1.85 along a, with a root mean square of 2.06.", "The resistivity times λ is 34.4 × 10⁻¹⁶ Ω m² along b, 43.6 along c and 49.1 along a, with a harmonic mean of 41.5.", "The mean plasma frequency is 1.78 eV for the majority spin and 1.04 eV for the minority spin, which add in squares. In these sums the two spins have 0.15 and 0.05 states per eV and atom, with root-mean-square velocities of 3.33 and 3.49 × 10⁵ m/s. With one relaxation time, the current's spin polarisation is 49%, in favour of the majority spin."]}, "run_times": {"this_property": ["r²SCAN single point with band energies, 10 runs (12 atoms, 540 k-points, spin-polarised): from 27 s (bands at 90 k-points) to 59 s (bands at 320 k-points) on 16 vCPUs, summing to 6.3 min.", "BoltzTraP2, band interpolation and Boltzmann transport, 4 runs (12 atoms): from 4 s (10 bands, 90 irreducible k-points) to 13 s (11 bands, 1,456 irreducible k-points) on 4 vCPUs (AMD EPYC), summing to 25 s.", "Together these used 1.7 vCPU-hours."]}}